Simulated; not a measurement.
{"formula": "LaMn2Si2", "space_group": "Imma", "property": "relaxed structure and formation energy", "method": {"name": "r²SCAN", "program": "dft", "known_error": "On magnetic metals in our tests, it missed measured formation enthalpies by 0.08 eV per atom and volumes by 2% on average. Its competing phases and elements may have used any of our builds. Put on one zero, their energies agreed within 0.13 meV per atom in nine of ten, but about one magnetic run in fifty ended in another state."}, "notes": ["The hull is built from a list of measured and predicted phases of these elements, in the same method. Most of those were relaxed by a learned potential and then loosely by DFT, which in a few left the potential's cell as it was.", "In our tests the cohesive energies of 22 transition metals missed by 0.4 eV per atom on average, and a compound carries its elements' errors in proportion.", "The states at the Fermi level are averaged over about 0.1 eV.", "A label such as Mn1 counts that element's sites, in the structure's order.", "The formation energy is relative to double hcp La, antiferromagnetic δ-Mn (lower in r²SCAN than its usual form) and diamond Si.", "r²SCAN can give a metal moments that are too large, or that the real one lacks, and can choose the wrong order.", "r²SCAN's large moments on Mn made several metals' volumes over 5% too large in our tests."], "caution": "Some of these results are doubtful; see the notes after them.", "values": {"formation_energy_eV_per_atom": -0.509, "energy_above_hull_meV_per_atom": 122, "cohesive_energy_eV_per_atom": 4.45, "band_gap_eV": 0.0, "states_at_fermi_level_per_eV_per_atom": 0.37, "unenhanced_sommerfeld_coefficient_mJ_per_K2_per_mol_of_atoms": 0.88, "density_g_per_cm3": 5.39, "volume_Å3_per_atom": 18.78, "magnetic_order": "antiferromagnetic", "kind_of_order_is_decided_in_this_method": true, "net_moment_μB_per_formula_unit": 0.0, "dimensions_of_bonding": 3, "is_polar": false, "nearest_neighbours_Å": {"Si–Si": 2.41, "Mn–Si": 2.52, "La–Si": 3.17}, "neighbours": {"La": "10 Si (2 at 3.17, 4 at 3.19 and 4 at 3.25 Å) and 4 Mn (2 at 3.45 and 2 at 3.46 Å)", "Mn1": "2 Si at 2.57 Å, 8 Mn (2 at 2.65, 2 at 2.66 and 4 at 2.98 Å) and 2 La at 3.45 Å [1 more Si at 3.05 Å]", "Mn2": "2 Si at 2.52 Å, 8 Mn (2 at 2.65, 2 at 2.70 and 4 at 2.98 Å) and 2 La at 3.46 Å", "Si1": "1 Si at 2.45 Å, 4 Mn (2 at 2.52 and 2 at 2.57 Å) and 4 La at 3.25 Å [1 more Mn at 3.05 Å]", "Si2": "3 Si (2 at 2.41 and 1 at 2.45 Å) and 6 La (2 at 3.17 and 4 at 3.19 Å)"}, "lowest_mixture_of_other_formulas": [{"formula": "LaMnSi", "space_group": "P4/nmm", "share_of_atoms": 0.36, "formation_energy_eV_per_atom": -0.609, "structure_is_from": "the Materials Project"}, {"formula": "Mn5Si3", "space_group": "P6_3/mcm", "share_of_atoms": 0.32, "formation_energy_eV_per_atom": -0.378, "structure_is_from": "the Materials Project"}, {"formula": "LaMnSi2", "space_group": "Cmcm", "share_of_atoms": 0.32, "formation_energy_eV_per_atom": -0.658, "structure_is_from": "the Materials Project"}], "energy_above_that_mixture_meV_per_atom": 42}, "measured": ["Measured on LaMn2Si2 (I4/mmm): net moment 0.688 μB/atom (give or take 0.08, the ferromagnetic component of a canted order, at 3 K, by neutron diffraction, on a powder).", "Measured on LaMn2Si2 (ThCr2Si2 type, I4/mmm): saturation moment per atom 0.616 μB (powder, 4.2 K, at 20 kOe, Faraday method).", "Measured on LaMn2Si2 (I4/mmm): volume 18.03 Å³/atom (diffraction).", "Measured on LaMn2Si2 (I4/mmm): volume 17.96 Å³/atom (diffraction)."], "structure": {"cell": {"a": 4.165, "b": 4.251, "c": 21.214}, "sites": [["La", "4e", 0, 0.25, 0.1675], ["Mn", "4e", 0, 0.25, 0.4622], ["Mn", "4e", 0, 0.25, 0.9609], ["Si", "4e", 0, 0.25, 0.6058], ["Si", "4e", 0, 0.25, 0.7214]], "relaxed_in": "r²SCAN", "before_relaxation": {"source": "a guess, made by putting other elements into another crystal's structure, and relaxing or resizing it with learned potentials", "space_group": "Imma", "cell": {"a": 4.132, "b": 4.213, "c": 21.06}, "sites": [["La", "4e", 0, 0.25, 0.165], ["Mn", "4e", 0, 0.25, 0.4613], ["Mn", "4e", 0, 0.25, 0.962], ["Si", "4e", 0, 0.25, 0.603], ["Si", "4e", 0, 0.25, 0.7208]]}}, "notes_on_the_results": {"notes": ["DFT reaches this structure both by itself and after a learned potential has taken the relaxation's first steps. No distortion of lower symmetry was looked for, except any that an order of spins or orbitals brings, so the crystal may be unstable against one.", "The crystal lies 122 meV per atom above another structure of this formula, a measured one (COD 1539057) in space group I4/mmm. That structure has a formation energy of −0.631 eV per atom and 18.5 Å³ per atom, and is listed with 5 atoms in its primitive cell. On its own mesh of k-points, that structure's gap is zero in r²SCAN.", "The relaxed crystal is itself among the listed phases, one built by analogy with a form of LaRe₂Si₂.", "Against the structure on which the magnetic orders were first compared, the lowest one's relaxation strains the crystal by up to 1.7% and shifts atoms by up to 0.08 Å."]}, "run_times": {"relaxation_and_ground_state": ["The learned potential PET-OMat, first guess at the structure, which DFT may not use (10 atoms): 12 s on 4 vCPUs (AMD EPYC).", "r²SCAN single point (10 atoms, 64 k-points, spin-polarised): 8.9 min on 4 vCPUs (Intel Xeon).", "r²SCAN relaxation, 4 runs (spin-polarised): from 33 s (10 atoms, 80 k-points, 5 steps) to 62 s (20 atoms, 135 k-points, 8 steps) on 16 vCPUs (Intel Xeon), summing to 3.0 min.", "r²SCAN single point, 8 runs (10 atoms, spin-polarised): from 19 s (64 k-points) to 65 s (240 k-points, light settings) on 4 vCPUs (Intel Xeon), summing to 5.7 min.", "r²SCAN single point, 17 runs (spin-polarised): from 6 s (10 atoms, 324 k-points, light settings) to 53 s (20 atoms, 252 k-points) on 16 vCPUs, summing to 7.2 min.", "r²SCAN single point with band energies (20 atoms, 252 k-points, bands at 156 k-points, spin-polarised): 1.9 min on 16 vCPUs (Intel Xeon).", "Together these used 4.2 vCPU-hours."]}}